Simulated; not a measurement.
{"material": "amorphous Hf₀.₇Nb₀.₃O₁.₅₆N₀.₃₉ on GaN", "family": "amorphous insulators on GaN and silicon carbide", "design": {"channel": "GaN", "host": "Hf", "guest": "Nb", "share": 0.3, "nitrogen": 0.2}, "what": "one periodic stack of amorphous Hf₀.₇Nb₀.₃O₁.₅₆N₀.₃₉ and GaN(0001), with two interfaces", "formula": "Ga120Hf25Nb11H18N135O64", "method": "Quenched from the melt with the learned potential PET-MAD, and partly relaxed in r²SCAN with the channel's inner planes held. The barriers use this stack's line-up, HSE06 edges for the channel, and dielectric-dependent PBE0 edges for the vibrating glass. The channel is two mirrored halves, whose backs are capped with hydrogen and face each other across a gap.", "check_against_measurements": {"summary": "Barriers for holes were compared with 18 photoemission values from three groups, mostly of simple oxides on GaN. A change of insulator within one group's values was 0.63 eV off, against 1.03 eV for predicting no change, but among the metal oxides alone it was hardly better than predicting no change. Barriers for electrons failed the same check (1.6 eV off, no better than no change), and oxynitrides, the interface's own dipole and the other properties are unchecked.", "properties": {"barrier for holes": {"bar": "missed, with an error in a change of 0.63 eV, where 0.5 was allowed and predicting no change gives 1.03", "least_change_taken_as_resolved": "0.65 eV"}}, "failed": {"barrier for electrons": "an error in a change of 1.63 eV, against a bar of 0.50 and 1.60 for predicting no change"}}, "known_limit": "Against 12 measured cases on GaN and SiC, ten of this method's conduction edges were within about 0.8 eV, as often high as low. MgO's was about 3 eV too low, and that of an oxide of Al and Ti 1.5 eV too high. So a change in the barrier for electrons between insulators was no better than predicting none.", "caveats": ["By our own rule, a cell is partly crystallised if its cations' strongest Bragg peak is over half a perfect crystal's. Glassy ones have 0.15 to 0.4 of it, and some lie between.", "The hybrid's gaps of these glasses can miss those of real films by about 2 eV either way. Silica's is 9.9 eV against a measured 8.9 (Afanas'ev and Stesmans, 2000), and MgO's barriers on GaN are 2.3 eV for holes and 0.1 for electrons, against a measured 1.2 and 2.8 (Supardan and colleagues, 2019)."], "against_photoemission": "This very pair wasn't compared. In the check's HfO₂ on GaN, the barrier for holes is 0.31 eV above the median of 2 series of measurements (whose values span 1.3 eV). Nitrogen moves the valence edge, and this design may miss by another amount.", "quench_ps": 13.8, "partly_crystallised": false, "strongest_bragg_peak_of_the_cations": 0.365, "barriers_ev": {"electrons": 0.746, "holes": 0.207}, "r2scan_gap_at_one_k_point_ev": 2.318, "largest_force_left_ev_angstrom": 0.13, "structure_from_learned_potential": {"lattice_angstrom": [[9.567, 5.524, 0.0], [-9.567, 5.524, 0.0], [0.0, 0.0, 46.374]], "sites_fractional": [["Ga", 0.002, 0.4969, 0.605], ["Ga", 0.1645, 0.827, 0.6056], ["Ga", 0.0066, 0.9982, 0.608], ["Ga", 0.1679, 0.328, 0.6047], ["Ga", 0.3356, 0.6655, 0.6048], ["Ga", 0.3365, 0.1692, 0.6058], ["Ga", 0.4991, 0.5002, 0.6006], ["Ga", 0.6735, 0.8311, 0.604], ["Ga", 0.5072, 0.9987, 0.6078], ["Ga", 0.6643, 0.3366, 0.6075], ["Ga", 0.8365, 0.6664, 0.6014], ["Ga", 0.8372, 0.1651, 0.6003], ["N", 0.1681, 0.6633, 0.5906], ["N", 0.3377, 0.9981, 0.5946], ["N", 0.169, 0.1631, 0.5909], ["N", 0.3295, 0.4981, 0.5904], ["N", 0.5049, 0.833, 0.5922], ["N", 0.501, 0.3323, 0.5902], ["N", 0.668, 0.6658, 0.5893], ["N", 0.8399, 0.9972, 0.5905], ["N", 0.667, 0.169, 0.5926], ["N", 0.8343, 0.4956, 0.5919], ["N", 0.0047, 0.8344, 0.5907], ["N", 0.0036, 0.3332, 0.5903], ["Ga", 0.1667, 0.6662, 0.549], ["Ga", 0.334, 0.9997, 0.5503], ["Ga", 0.1665, 0.1657, 0.5493], ["Ga", 0.3316, 0.4996, 0.5485], ["Ga", 0.5006, 0.8336, 0.5495], ["Ga", 0.5, 0.3322, 0.5486], ["Ga", 0.6669, 0.6672, 0.5478], ["Ga", 0.8351, 0.9988, 0.5487], ["Ga", 0.6654, 0.1672, 0.5495], ["Ga", 0.8332, 0.4983, 0.5492], ["Ga", 0.0016, 0.835, 0.549], ["Ga", 0.0016, 0.3344, 0.5485], ["N", 0.0, 0.5, 0.5352], ["N", 0.1667, 0.8333, 0.5352], ["N", 0.0, 0.0, 0.5352], ["N", 0.1667, 0.3333, 0.5352], ["N", 0.3333, 0.6667, 0.5352], ["N", 0.3333, 0.1667, 0.5352], ["N", 0.5, 0.5, 0.5352], ["N", 0.6667, 0.8333, 0.5352], ["N", 0.5, 0.0, 0.5352], ["N", 0.6667, 0.3333, 0.5352], ["N", 0.8333, 0.6667, 0.5352], ["N", 0.8333, 0.1667, 0.5352], ["Ga", 0.0, 0.5, 0.493], ["Ga", 0.1667, 0.8333, 0.493], ["Ga", 0.0, 0.0, 0.493], ["Ga", 0.1667, 0.3333, 0.493], ["Ga", 0.3333, 0.6667, 0.493], ["Ga", 0.3333, 0.1667, 0.493], ["Ga", 0.5, 0.5, 0.493], ["Ga", 0.6667, 0.8333, 0.493], ["Ga", 0.5, 0.0, 0.493], ["Ga", 0.6667, 0.3333, 0.493], ["Ga", 0.8333, 0.6667, 0.493], ["Ga", 0.8333, 0.1667, 0.493], ["N", 0.1667, 0.6667, 0.4792], ["N", 0.3333, 1.0, 0.4792], ["N", 0.1667, 0.1667, 0.4792], ["N", 0.3333, 0.5, 0.4792], ["N", 0.5, 0.8333, 0.4792], ["N", 0.5, 0.3333, 0.4792], ["N", 0.6667, 0.6667, 0.4792], ["N", 0.8333, 1.0, 0.4792], ["N", 0.6667, 0.1667, 0.4792], ["N", 0.8333, 0.5, 0.4792], ["N", 0.0, 0.8333, 0.4792], ["N", 1.0, 0.3333, 0.4792], ["Ga", 0.1667, 0.6667, 0.437], ["Ga", 0.3333, 1.0, 0.437], ["Ga", 0.1667, 0.1667, 0.437], ["Ga", 0.3333, 0.5, 0.437], ["Ga", 0.5, 0.8333, 0.437], ["Ga", 0.5, 0.3333, 0.437], ["Ga", 0.6667, 0.6667, 0.437], ["Ga", 0.8333, 1.0, 0.437], ["Ga", 0.6667, 0.1667, 0.437], ["Ga", 0.8333, 0.5, 0.437], ["Ga", 0.0, 0.8333, 0.437], ["Ga", 1.0, 0.3333, 0.437], ["N", 0.0, 0.5, 0.4232], ["N", 0.1667, 0.8333, 0.4232], ["N", 0.0, 0.0, 0.4232], ["N", 0.1667, 0.3333, 0.4232], ["N", 0.3333, 0.6667, 0.4232], ["N", 0.3333, 0.1667, 0.4232], ["N", 0.5, 0.5, 0.4232], ["N", 0.6667, 0.8333, 0.4232], ["N", 0.5, 0.0, 0.4232], ["N", 0.6667, 0.3333, 0.4232], ["N", 0.8333, 0.6667, 0.4232], ["N", 0.8333, 0.1667, 0.4232], ["Ga", 0.0, 0.5, 0.381], ["Ga", 0.1667, 0.8333, 0.381], ["Ga", 0.0, 0.0, 0.381], ["Ga", 0.1667, 0.3333, 0.381], ["Ga", 0.3333, 0.6667, 0.381], ["Ga", 0.3333, 0.1667, 0.381], ["Ga", 0.5, 0.5, 0.381], ["Ga", 0.6667, 0.8333, 0.381], ["Ga", 0.5, 0.0, 0.381], ["Ga", 0.6667, 0.3333, 0.381], ["Ga", 0.8333, 0.6667, 0.381], ["Ga", 0.8333, 0.1667, 0.381], ["N", 0.1667, 0.6667, 0.3672], ["N", 0.3333, 1.0, 0.3672], ["N", 0.1667, 0.1667, 0.3672], ["N", 0.3333, 0.5, 0.3672], ["N", 0.5, 0.8333, 0.3672], ["N", 0.5, 0.3333, 0.3672], ["N", 0.6667, 0.6667, 0.3672], ["N", 0.8333, 1.0, 0.3672], ["N", 0.6667, 0.1667, 0.3672], ["N", 0.8333, 0.5, 0.3672], ["N", 0.0, 0.8333, 0.3672], ["N", 1.0, 0.3333, 0.3672], ["H", 0.3333, 1.0, 0.3452], ["H", 0.1667, 0.1667, 0.3452], ["H", 0.3333, 0.5, 0.3452], ["H", 0.5, 0.8333, 0.3452], ["H", 0.6667, 0.6667, 0.3452], ["H", 0.6667, 0.1667, 0.3452], ["H", 0.8333, 0.5, 0.3452], ["H", 0.0, 0.8333, 0.3452], ["H", 1.0, 0.3333, 0.3452], ["Ga", 0.9955, 0.4977, 0.9998], ["Ga", 0.1642, 0.8325, 0.0007], ["Ga", 0.997, 0.998, 0.0009], ["Ga", 0.1629, 0.3337, 0.0001], ["Ga", 0.3266, 0.6649, 0.9995], ["Ga", 0.332, 0.1674, 0.0009], ["Ga", 0.4976, 0.5021, 0.9998], ["Ga", 0.6621, 0.8315, 0.0006], ["Ga", 0.4966, 0.0008, 0.0019], ["Ga", 0.6629, 0.334, 0.0009], ["Ga", 0.8316, 0.6676, 0.9994], ["Ga", 0.8271, 0.1634, 1.0], ["N", 0.1616, 0.6643, 0.0136], ["N", 0.3309, 0.0009, 0.0144], ["N", 0.1637, 0.1674, 0.0138], ["N", 0.3291, 0.4991, 0.0137], ["N", 0.494, 0.8308, 0.0139], ["N", 0.496, 0.3349, 0.0142], ["N", 0.664, 0.667, 0.014], ["N", 0.8297, 0.9978, 0.0137], ["N", 0.664, 0.1671, 0.0147], ["N", 0.833, 0.5019, 0.0141], ["N", 0.997, 0.8326, 0.0141], ["N", 0.9956, 0.3305, 0.0136], ["Ga", 0.166, 0.6661, 0.0558], ["Ga", 0.3331, 0.0003, 0.0563], ["Ga", 0.1665, 0.1671, 0.056], ["Ga", 0.333, 0.4999, 0.0558], ["Ga", 0.4992, 0.8326, 0.056], ["Ga", 0.4997, 0.3338, 0.0561], ["Ga", 0.6667, 0.6666, 0.0559], ["Ga", 0.8329, 0.9997, 0.056], ["Ga", 0.6668, 0.1671, 0.0563], ["Ga", 0.8338, 0.5007, 0.0559], ["Ga", 0.9993, 0.8328, 0.056], ["Ga", 0.9996, 0.3331, 0.0558], ["N", 0.0, 0.5, 0.0698], ["N", 0.1667, 0.8333, 0.0698], ["N", 0.0, 0.0, 0.0698], ["N", 0.1667, 0.3333, 0.0698], ["N", 0.3333, 0.6667, 0.0698], ["N", 0.3333, 0.1667, 0.0698], ["N", 0.5, 0.5, 0.0698], ["N", 0.6667, 0.8333, 0.0698], ["N", 0.5, 0.0, 0.0698], ["N", 0.6667, 0.3333, 0.0698], ["N", 0.8333, 0.6667, 0.0698], ["N", 0.8333, 0.1667, 0.0698], ["Ga", 0.0, 0.5, 0.112], ["Ga", 0.1667, 0.8333, 0.112], ["Ga", 0.0, 0.0, 0.112], ["Ga", 0.1667, 0.3333, 0.112], ["Ga", 0.3333, 0.6667, 0.112], ["Ga", 0.3333, 0.1667, 0.112], ["Ga", 0.5, 0.5, 0.112], ["Ga", 0.6667, 0.8333, 0.112], ["Ga", 0.5, 0.0, 0.112], ["Ga", 0.6667, 0.3333, 0.112], ["Ga", 0.8333, 0.6667, 0.112], ["Ga", 0.8333, 0.1667, 0.112], ["N", 0.1667, 0.6667, 0.1258], ["N", 0.3333, 1.0, 0.1258], ["N", 0.1667, 0.1667, 0.1258], ["N", 0.3333, 0.5, 0.1258], ["N", 0.5, 0.8333, 0.1258], ["N", 0.5, 0.3333, 0.1258], ["N", 0.6667, 0.6667, 0.1258], ["N", 0.8333, 1.0, 0.1258], ["N", 0.6667, 0.1667, 0.1258], ["N", 0.8333, 0.5, 0.1258], ["N", 0.0, 0.8333, 0.1258], ["N", 1.0, 0.3333, 0.1258], ["Ga", 0.1667, 0.6667, 0.168], ["Ga", 0.3333, 1.0, 0.168], ["Ga", 0.1667, 0.1667, 0.168], ["Ga", 0.3333, 0.5, 0.168], ["Ga", 0.5, 0.8333, 0.168], ["Ga", 0.5, 0.3333, 0.168], ["Ga", 0.6667, 0.6667, 0.168], ["Ga", 0.8333, 1.0, 0.168], ["Ga", 0.6667, 0.1667, 0.168], ["Ga", 0.8333, 0.5, 0.168], ["Ga", 0.0, 0.8333, 0.168], ["Ga", 1.0, 0.3333, 0.168], ["N", 0.0, 0.5, 0.1818], ["N", 0.1667, 0.8333, 0.1818], ["N", 0.0, 0.0, 0.1818], ["N", 0.1667, 0.3333, 0.1818], ["N", 0.3333, 0.6667, 0.1818], ["N", 0.3333, 0.1667, 0.1818], ["N", 0.5, 0.5, 0.1818], ["N", 0.6667, 0.8333, 0.1818], ["N", 0.5, 0.0, 0.1818], ["N", 0.6667, 0.3333, 0.1818], ["N", 0.8333, 0.6667, 0.1818], ["N", 0.8333, 0.1667, 0.1818], ["Ga", 0.0, 0.5, 0.224], ["Ga", 0.1667, 0.8333, 0.224], ["Ga", 0.0, 0.0, 0.224], ["Ga", 0.1667, 0.3333, 0.224], ["Ga", 0.3333, 0.6667, 0.224], ["Ga", 0.3333, 0.1667, 0.224], ["Ga", 0.5, 0.5, 0.224], ["Ga", 0.6667, 0.8333, 0.224], ["Ga", 0.5, 0.0, 0.224], ["Ga", 0.6667, 0.3333, 0.224], ["Ga", 0.8333, 0.6667, 0.224], ["Ga", 0.8333, 0.1667, 0.224], ["N", 0.1667, 0.6667, 0.2378], ["N", 0.3333, 1.0, 0.2378], ["N", 0.1667, 0.1667, 0.2378], ["N", 0.3333, 0.5, 0.2378], ["N", 0.5, 0.8333, 0.2378], ["N", 0.5, 0.3333, 0.2378], ["N", 0.6667, 0.6667, 0.2378], ["N", 0.8333, 1.0, 0.2378], ["N", 0.6667, 0.1667, 0.2378], ["N", 0.8333, 0.5, 0.2378], ["N", 0.0, 0.8333, 0.2378], ["N", 1.0, 0.3333, 0.2378], ["H", 0.3333, 1.0, 0.2598], ["H", 0.1667, 0.1667, 0.2598], ["H", 0.3333, 0.5, 0.2598], ["H", 0.5, 0.8333, 0.2598], ["H", 0.6667, 0.6667, 0.2598], ["H", 0.6667, 0.1667, 0.2598], ["H", 0.8333, 0.5, 0.2598], ["H", 0.0, 0.8333, 0.2598], ["H", 1.0, 0.3333, 0.2598], ["Hf", 0.237, 0.401, 0.7228], ["O", 0.4835, 0.4391, 0.7914], ["O", 0.1081, 0.4787, 0.8579], ["O", 0.3649, 0.3478, 0.6922], ["Hf", 0.6729, 0.5109, 0.9389], ["O", 0.1132, 0.4396, 0.749], ["Nb", 0.0012, 0.0264, 0.8311], ["Hf", 0.1153, 0.7723, 0.8826], ["Hf", 0.4404, 0.2703, 0.8169], ["O", 0.151, 0.4793, 0.6903], ["O", 0.3173, 0.1685, 0.9603], ["O", 0.2865, 0.924, 0.7524], ["O", 0.8143, 0.1547, 0.6927], ["O", 0.8525, 0.1547, 0.6403], ["O", 0.952, 0.3735, 0.8023], ["N", 0.1708, 0.1707, 0.9126], ["Nb", 0.8015, 0.7524, 0.6728], ["O", 0.2229, 0.2498, 0.748], ["O", 0.869, 0.1317, 0.7532], ["O", 0.5196, 0.6861, 0.8492], ["O", 0.1226, 0.6442, 0.9093], ["O", 0.5609, 0.9996, 0.6479], ["O", 0.1473, 0.2964, 0.6442], ["N", 0.0428, 0.0038, 0.6486], ["O", 0.9709, 0.1338, 0.8589], ["O", 0.4684, 0.9358, 0.8194], ["Hf", 0.6099, 0.85, 0.822], ["O", 0.3479, 0.3387, 0.8509], ["Nb", 0.966, 0.4728, 0.8409], ["O", 0.6476, 0.9882, 0.8598], ["O", 0.5142, 0.8394, 0.9133], ["O", 0.2028, 0.7459, 0.7001], ["O", 0.7776, 0.4518, 0.9093], ["Nb", 0.7188, 0.0127, 0.6646], ["Hf", 0.1167, 0.8473, 0.7204], ["O", 0.2768, 0.816, 0.8591], ["Hf", 0.5286, 0.6104, 0.7707], ["O", 0.1509, 0.0333, 0.8509], ["Nb", 0.5166, 0.4146, 0.6663], ["O", 0.5112, 0.0038, 0.9617], ["O", 0.9924, 0.4694, 0.9591], ["Hf", 0.459, 0.9801, 0.8619], ["N", 0.988, 0.9272, 0.7426], ["Hf", 0.6683, 0.4093, 0.7668], ["N", 0.8065, 0.3182, 0.8588], ["O", 0.6395, 0.5006, 0.8533], ["O", 0.1579, 0.3315, 0.958], ["Hf", 0.8095, 0.6647, 0.8316], ["O", 0.8328, 0.8423, 0.8574], ["O", 0.5092, 0.2746, 0.7426], ["Hf", 0.3151, 0.1399, 0.7487], ["Hf", 0.0073, 0.3047, 0.6701], ["Hf", 0.0124, 0.5181, 0.767], ["N", 0.8235, 0.9989, 0.9099], ["Hf", 0.3379, 0.3357, 0.9354], ["O", 0.6541, 0.5829, 0.6868], ["Hf", 0.8106, 0.3255, 0.9387], ["O", 0.6366, 0.8328, 0.96], ["O", 0.8267, 0.6778, 0.6402], ["N", 0.3401, 0.5179, 0.9092], ["N", 0.3126, 0.6423, 0.9583], ["O", 0.2707, 0.984, 0.9002], ["Hf", 0.8209, 0.1561, 0.8772], ["O", 0.1681, 0.6698, 0.7941], ["Hf", 0.1681, 0.9913, 0.9377], ["Hf", 0.6448, 0.3476, 0.8762], ["O", 0.0065, 0.691, 0.7503], ["Hf", 0.4642, 0.5175, 0.8734], ["O", 0.1711, 0.8535, 0.9619], ["O", 0.4117, 0.5623, 0.7367], ["O", 0.8158, 0.6679, 0.96], ["O", 0.3181, 0.1196, 0.7919], ["N", 0.4967, 0.515, 0.9582], ["Nb", 0.637, 0.9929, 0.9381], ["O", 0.697, 0.6121, 0.7525], ["N", 0.4795, 0.3535, 0.9032], ["O", 0.4799, 0.7667, 0.7841], ["O", 0.0808, 0.1692, 0.8026], ["O", 0.4824, 0.5131, 0.6399], ["N", 0.9571, 0.6417, 0.8539], ["O", 0.2278, 0.0488, 0.7043], ["O", 0.6176, 0.298, 0.8025], ["Nb", 0.4657, 0.6663, 0.9374], ["O", 0.9754, 0.3094, 0.9117], ["Nb", 0.1777, 0.65, 0.6655], ["O", 0.0123, 0.0115, 0.9603], ["Hf", 0.9947, 0.1549, 0.9354], ["O", 0.9506, 0.7702, 0.6929], ["N", 0.8087, 0.0314, 0.8112], ["Hf", 0.9256, 0.0493, 0.7219], ["O", 0.9915, 0.845, 0.9078], ["O", 0.7747, 0.9041, 0.6951], ["N", 0.0774, 0.2015, 0.6973], ["O", 0.3489, 0.2108, 0.6453], ["O", 0.8235, 0.3985, 0.7509], ["Hf", 0.1497, 0.5067, 0.9291], ["Hf", 0.8867, 0.7617, 0.7689], ["O", 0.63, 0.355, 0.6465], ["Nb", 0.8209, 0.8361, 0.8982], ["N", 0.8156, 0.1473, 0.9587], ["Hf", 0.2983, 0.1694, 0.8795], ["O", 0.3326, 0.6777, 0.6452], ["O", 0.6936, 0.737, 0.8014], ["O", 0.7117, 0.8502, 0.6442], ["O", 0.6738, 0.1506, 0.9092], ["N", 0.6729, 0.3531, 0.9611], ["N", 0.472, 0.17, 0.8572], ["O", 0.8361, 0.5752, 0.7968], ["Hf", 0.3373, 0.8359, 0.7855], ["O", 0.0161, 0.4785, 0.6455], ["Nb", 0.9248, 0.187, 0.7906], ["Nb", 0.1828, 0.14, 0.6706], ["O", 0.9588, 0.8549, 0.8091], ["O", 0.1407, 0.7698, 0.6436], ["O", 0.6523, 0.664, 0.9061]]}, "structure_after_r2scan": {"lattice_angstrom": [[9.567, 5.524, 0.0], [-9.567, 5.524, 0.0], [0.0, 0.0, 46.374]], "sites_fractional": [["Ga", 0.001, 0.497, 0.6051], ["Ga", 0.1634, 0.8266, 0.6056], ["Ga", 0.0064, 0.9984, 0.608], ["Ga", 0.1666, 0.328, 0.605], ["Ga", 0.3348, 0.6655, 0.6052], ["Ga", 0.3361, 0.1701, 0.6059], ["Ga", 0.4992, 0.5006, 0.601], ["Ga", 0.6727, 0.8311, 0.604], ["Ga", 0.5061, 0.9986, 0.6076], ["Ga", 0.6637, 0.3359, 0.6075], ["Ga", 0.8356, 0.6668, 0.602], ["Ga", 0.8361, 0.1642, 0.6006], ["N", 0.1676, 0.663, 0.5906], ["N", 0.3367, 0.9985, 0.5945], ["N", 0.1689, 0.1641, 0.5909], ["N", 0.3294, 0.4981, 0.5907], ["N", 0.5038, 0.8327, 0.5921], ["N", 0.5008, 0.333, 0.5902], ["N", 0.6676, 0.666, 0.5894], ["N", 0.8392, 0.997, 0.5904], ["N", 0.6666, 0.1687, 0.5925], ["N", 0.8336, 0.4963, 0.5919], ["N", 0.0036, 0.8341, 0.5907], ["N", 0.0025, 0.3329, 0.5904], ["Ga", 0.1667, 0.6661, 0.5491], ["Ga", 0.3338, 0.9998, 0.5505], ["Ga", 0.1665, 0.1659, 0.5494], ["Ga", 0.3316, 0.4996, 0.5488], ["Ga", 0.5004, 0.8334, 0.5496], ["Ga", 0.5001, 0.3325, 0.5487], ["Ga", 0.667, 0.6672, 0.548], ["Ga", 0.8351, 0.9988, 0.5488], ["Ga", 0.6655, 0.1672, 0.5496], ["Ga", 0.8331, 0.4986, 0.5494], ["Ga", 0.0013, 0.8349, 0.5491], ["Ga", 0.0015, 0.3344, 0.5486], ["N", 0.0, 0.5, 0.5352], ["N", 0.1667, 0.8333, 0.5352], ["N", 0.0, 0.0, 0.5352], ["N", 0.1667, 0.3333, 0.5352], ["N", 0.3333, 0.6667, 0.5352], ["N", 0.3333, 0.1667, 0.5352], ["N", 0.5, 0.5, 0.5352], ["N", 0.6667, 0.8333, 0.5352], ["N", 0.5, 0.0, 0.5352], ["N", 0.6667, 0.3333, 0.5352], ["N", 0.8333, 0.6667, 0.5352], ["N", 0.8333, 0.1667, 0.5352], ["Ga", 0.0, 0.5, 0.493], ["Ga", 0.1667, 0.8333, 0.493], ["Ga", 0.0, 0.0, 0.493], ["Ga", 0.1667, 0.3333, 0.493], ["Ga", 0.3333, 0.6667, 0.493], ["Ga", 0.3333, 0.1667, 0.493], ["Ga", 0.5, 0.5, 0.493], ["Ga", 0.6667, 0.8333, 0.493], ["Ga", 0.5, 0.0, 0.493], ["Ga", 0.6667, 0.3333, 0.493], ["Ga", 0.8333, 0.6667, 0.493], ["Ga", 0.8333, 0.1667, 0.493], ["N", 0.1667, 0.6667, 0.4792], ["N", 0.3333, 1.0, 0.4792], ["N", 0.1667, 0.1667, 0.4792], ["N", 0.3333, 0.5, 0.4792], ["N", 0.5, 0.8333, 0.4792], ["N", 0.5, 0.3333, 0.4792], ["N", 0.6667, 0.6667, 0.4792], ["N", 0.8333, 1.0, 0.4792], ["N", 0.6667, 0.1667, 0.4792], ["N", 0.8333, 0.5, 0.4792], ["N", 0.0, 0.8333, 0.4792], ["N", 1.0, 0.3333, 0.4792], ["Ga", 0.1667, 0.6667, 0.437], ["Ga", 0.3333, 1.0, 0.437], ["Ga", 0.1667, 0.1667, 0.437], ["Ga", 0.3333, 0.5, 0.437], ["Ga", 0.5, 0.8333, 0.437], ["Ga", 0.5, 0.3333, 0.437], ["Ga", 0.6667, 0.6667, 0.437], ["Ga", 0.8333, 1.0, 0.437], ["Ga", 0.6667, 0.1667, 0.437], ["Ga", 0.8333, 0.5, 0.437], ["Ga", 0.0, 0.8333, 0.437], ["Ga", 1.0, 0.3333, 0.437], ["N", 0.0, 0.5, 0.4232], ["N", 0.1667, 0.8333, 0.4232], ["N", 0.0, 0.0, 0.4232], ["N", 0.1667, 0.3333, 0.4232], ["N", 0.3333, 0.6667, 0.4232], ["N", 0.3333, 0.1667, 0.4232], ["N", 0.5, 0.5, 0.4232], ["N", 0.6667, 0.8333, 0.4232], ["N", 0.5, 0.0, 0.4232], ["N", 0.6667, 0.3333, 0.4232], ["N", 0.8333, 0.6667, 0.4232], ["N", 0.8333, 0.1667, 0.4232], ["Ga", 0.0, 0.5, 0.381], ["Ga", 0.1667, 0.8333, 0.381], ["Ga", 0.0, 0.0, 0.381], ["Ga", 0.1667, 0.3333, 0.381], ["Ga", 0.3333, 0.6667, 0.381], ["Ga", 0.3333, 0.1667, 0.381], ["Ga", 0.5, 0.5, 0.381], ["Ga", 0.6667, 0.8333, 0.381], ["Ga", 0.5, 0.0, 0.381], ["Ga", 0.6667, 0.3333, 0.381], ["Ga", 0.8333, 0.6667, 0.381], ["Ga", 0.8333, 0.1667, 0.381], ["N", 0.1667, 0.6667, 0.3672], ["N", 0.3333, 1.0, 0.3672], ["N", 0.1667, 0.1667, 0.3672], ["N", 0.3333, 0.5, 0.3672], ["N", 0.5, 0.8333, 0.3672], ["N", 0.5, 0.3333, 0.3672], ["N", 0.6667, 0.6667, 0.3672], ["N", 0.8333, 1.0, 0.3672], ["N", 0.6667, 0.1667, 0.3672], ["N", 0.8333, 0.5, 0.3672], ["N", 0.0, 0.8333, 0.3672], ["N", 1.0, 0.3333, 0.3672], ["H", 0.3333, 1.0, 0.3452], ["H", 0.1667, 0.1667, 0.3452], ["H", 0.3333, 0.5, 0.3452], ["H", 0.5, 0.8333, 0.3452], ["H", 0.6667, 0.6667, 0.3452], ["H", 0.6667, 0.1667, 0.3452], ["H", 0.8333, 0.5, 0.3452], ["H", 0.0, 0.8333, 0.3452], ["H", 1.0, 0.3333, 0.3452], ["Ga", 0.9971, 0.4998, 0.9995], ["Ga", 0.1658, 0.8349, 0.0004], ["Ga", 0.9991, 0.0002, 0.0005], ["Ga", 0.1646, 0.3356, 0.9999], ["Ga", 0.3288, 0.6668, 0.9995], ["Ga", 0.3338, 0.1695, 0.0006], ["Ga", 0.4995, 0.5042, 0.9996], ["Ga", 0.6639, 0.8334, 0.0006], ["Ga", 0.4988, 0.0028, 0.0018], ["Ga", 0.6651, 0.3366, 0.0004], ["Ga", 0.8333, 0.6699, 0.9996], ["Ga", 0.8291, 0.1655, 0.9996], ["N", 0.1634, 0.6665, 0.0134], ["N", 0.3329, 0.003, 0.0143], ["N", 0.1655, 0.1693, 0.0137], ["N", 0.3307, 0.5009, 0.0137], ["N", 0.496, 0.8329, 0.0139], ["N", 0.4978, 0.3367, 0.0141], ["N", 0.6658, 0.6691, 0.0141], ["N", 0.8317, 0.9996, 0.0136], ["N", 0.6659, 0.1692, 0.0146], ["N", 0.8351, 0.5043, 0.0141], ["N", 0.9991, 0.8351, 0.014], ["N", 0.9976, 0.333, 0.0135], ["Ga", 0.1661, 0.6663, 0.0557], ["Ga", 0.3333, 0.0006, 0.0562], ["Ga", 0.1666, 0.1673, 0.0558], ["Ga", 0.3332, 0.4999, 0.0557], ["Ga", 0.4993, 0.8328, 0.056], ["Ga", 0.4999, 0.334, 0.0559], ["Ga", 0.6667, 0.6668, 0.0559], ["Ga", 0.8331, 1.0, 0.0558], ["Ga", 0.667, 0.1674, 0.0562], ["Ga", 0.834, 0.5009, 0.0558], ["Ga", 0.9994, 0.8331, 0.0559], ["Ga", 0.9997, 0.3333, 0.0557], ["N", 0.0, 0.5, 0.0698], ["N", 0.1667, 0.8333, 0.0698], ["N", 0.0, 0.0, 0.0698], ["N", 0.1667, 0.3333, 0.0698], ["N", 0.3333, 0.6667, 0.0698], ["N", 0.3333, 0.1667, 0.0698], ["N", 0.5, 0.5, 0.0698], ["N", 0.6667, 0.8333, 0.0698], ["N", 0.5, 0.0, 0.0698], ["N", 0.6667, 0.3333, 0.0698], ["N", 0.8333, 0.6667, 0.0698], ["N", 0.8333, 0.1667, 0.0698], ["Ga", 0.0, 0.5, 0.112], ["Ga", 0.1667, 0.8333, 0.112], ["Ga", 0.0, 0.0, 0.112], ["Ga", 0.1667, 0.3333, 0.112], ["Ga", 0.3333, 0.6667, 0.112], ["Ga", 0.3333, 0.1667, 0.112], ["Ga", 0.5, 0.5, 0.112], ["Ga", 0.6667, 0.8333, 0.112], ["Ga", 0.5, 0.0, 0.112], ["Ga", 0.6667, 0.3333, 0.112], ["Ga", 0.8333, 0.6667, 0.112], ["Ga", 0.8333, 0.1667, 0.112], ["N", 0.1667, 0.6667, 0.1258], ["N", 0.3333, 1.0, 0.1258], ["N", 0.1667, 0.1667, 0.1258], ["N", 0.3333, 0.5, 0.1258], ["N", 0.5, 0.8333, 0.1258], ["N", 0.5, 0.3333, 0.1258], ["N", 0.6667, 0.6667, 0.1258], ["N", 0.8333, 1.0, 0.1258], ["N", 0.6667, 0.1667, 0.1258], ["N", 0.8333, 0.5, 0.1258], ["N", 0.0, 0.8333, 0.1258], ["N", 1.0, 0.3333, 0.1258], ["Ga", 0.1667, 0.6667, 0.168], ["Ga", 0.3333, 1.0, 0.168], ["Ga", 0.1667, 0.1667, 0.168], ["Ga", 0.3333, 0.5, 0.168], ["Ga", 0.5, 0.8333, 0.168], ["Ga", 0.5, 0.3333, 0.168], ["Ga", 0.6667, 0.6667, 0.168], ["Ga", 0.8333, 1.0, 0.168], ["Ga", 0.6667, 0.1667, 0.168], ["Ga", 0.8333, 0.5, 0.168], ["Ga", 0.0, 0.8333, 0.168], ["Ga", 1.0, 0.3333, 0.168], ["N", 0.0, 0.5, 0.1818], ["N", 0.1667, 0.8333, 0.1818], ["N", 0.0, 0.0, 0.1818], ["N", 0.1667, 0.3333, 0.1818], ["N", 0.3333, 0.6667, 0.1818], ["N", 0.3333, 0.1667, 0.1818], ["N", 0.5, 0.5, 0.1818], ["N", 0.6667, 0.8333, 0.1818], ["N", 0.5, 0.0, 0.1818], ["N", 0.6667, 0.3333, 0.1818], ["N", 0.8333, 0.6667, 0.1818], ["N", 0.8333, 0.1667, 0.1818], ["Ga", 0.0, 0.5, 0.224], ["Ga", 0.1667, 0.8333, 0.224], ["Ga", 0.0, 0.0, 0.224], ["Ga", 0.1667, 0.3333, 0.224], ["Ga", 0.3333, 0.6667, 0.224], ["Ga", 0.3333, 0.1667, 0.224], ["Ga", 0.5, 0.5, 0.224], ["Ga", 0.6667, 0.8333, 0.224], ["Ga", 0.5, 0.0, 0.224], ["Ga", 0.6667, 0.3333, 0.224], ["Ga", 0.8333, 0.6667, 0.224], ["Ga", 0.8333, 0.1667, 0.224], ["N", 0.1667, 0.6667, 0.2378], ["N", 0.3333, 1.0, 0.2378], ["N", 0.1667, 0.1667, 0.2378], ["N", 0.3333, 0.5, 0.2378], ["N", 0.5, 0.8333, 0.2378], ["N", 0.5, 0.3333, 0.2378], ["N", 0.6667, 0.6667, 0.2378], ["N", 0.8333, 1.0, 0.2378], ["N", 0.6667, 0.1667, 0.2378], ["N", 0.8333, 0.5, 0.2378], ["N", 0.0, 0.8333, 0.2378], ["N", 1.0, 0.3333, 0.2378], ["H", 0.3333, 1.0, 0.2598], ["H", 0.1667, 0.1667, 0.2598], ["H", 0.3333, 0.5, 0.2598], ["H", 0.5, 0.8333, 0.2598], ["H", 0.6667, 0.6667, 0.2598], ["H", 0.6667, 0.1667, 0.2598], ["H", 0.8333, 0.5, 0.2598], ["H", 0.0, 0.8333, 0.2598], ["H", 1.0, 0.3333, 0.2598], ["Hf", 0.2367, 0.4065, 0.7229], ["O", 0.4843, 0.4481, 0.7906], ["O", 0.1127, 0.4912, 0.858], ["O", 0.361, 0.3511, 0.6915], ["Hf", 0.6776, 0.5178, 0.9385], ["O", 0.1126, 0.4449, 0.7494], ["Nb", 0.0045, 0.0365, 0.8307], ["Hf", 0.1181, 0.7778, 0.8826], ["Hf", 0.4429, 0.2791, 0.816], ["O", 0.1439, 0.4794, 0.6903], ["O", 0.322, 0.1741, 0.9602], ["O", 0.2877, 0.932, 0.7512], ["O", 0.8087, 0.1506, 0.6927], ["O", 0.8489, 0.1508, 0.6403], ["O", 0.9565, 0.3863, 0.8019], ["N", 0.1752, 0.1767, 0.9125], ["Nb", 0.7922, 0.7463, 0.6736], ["O", 0.229, 0.2599, 0.7481], ["O", 0.869, 0.1388, 0.7529], ["O", 0.5244, 0.6942, 0.8483], ["O", 0.1256, 0.6504, 0.9094], ["O", 0.5572, 0.9997, 0.6473], ["O", 0.1447, 0.3, 0.6444], ["N", 0.046, 0.0097, 0.6482], ["O", 0.9762, 0.1415, 0.8593], ["O", 0.47, 0.945, 0.8193], ["Hf", 0.6124, 0.8599, 0.8215], ["O", 0.3506, 0.3478, 0.8504], ["Nb", 0.9694, 0.4822, 0.8408], ["O", 0.648, 0.9942, 0.8595], ["O", 0.5206, 0.8435, 0.9132], ["O", 0.1955, 0.7455, 0.6999], ["O", 0.7786, 0.4553, 0.9091], ["Nb", 0.7126, 0.0093, 0.6646], ["Hf", 0.1155, 0.8523, 0.72], ["O", 0.279, 0.8232, 0.8589], ["Hf", 0.5293, 0.6197, 0.7703], ["O", 0.1542, 0.0416, 0.8501], ["Nb", 0.5141, 0.4101, 0.6662], ["O", 0.5156, 0.0068, 0.9617], ["O", 0.9945, 0.4733, 0.959], ["Hf", 0.4605, 0.9887, 0.8617], ["N", 0.9856, 0.9351, 0.7419], ["Hf", 0.6693, 0.4201, 0.7658], ["N", 0.811, 0.326, 0.8585], ["O", 0.6419, 0.5103, 0.8524], ["O", 0.1606, 0.3356, 0.958], ["Hf", 0.8129, 0.6746, 0.8312], ["O", 0.835, 0.8525, 0.8564], ["O", 0.513, 0.2813, 0.7415], ["Hf", 0.3187, 0.1476, 0.7479], ["Hf", 0.0022, 0.3045, 0.6701], ["Hf", 0.0146, 0.5288, 0.7669], ["N", 0.8265, 0.0035, 0.9098], ["Hf", 0.3426, 0.3417, 0.9351], ["O", 0.6511, 0.5742, 0.6878], ["Hf", 0.8129, 0.3294, 0.9379], ["O", 0.6405, 0.8367, 0.9603], ["O", 0.8232, 0.6787, 0.6406], ["N", 0.3438, 0.5229, 0.9096], ["N", 0.316, 0.6472, 0.9583], ["O", 0.2757, 0.9926, 0.8997], ["Hf", 0.8225, 0.1617, 0.8763], ["O", 0.1735, 0.6835, 0.7933], ["Hf", 0.1729, 0.9976, 0.9373], ["Hf", 0.649, 0.3583, 0.8751], ["O", 0.0077, 0.7033, 0.7507], ["Hf", 0.4684, 0.5258, 0.8729], ["O", 0.1733, 0.8599, 0.9618], ["O", 0.4118, 0.569, 0.7362], ["O", 0.8187, 0.6723, 0.9603], ["O", 0.3233, 0.126, 0.7911], ["N", 0.5006, 0.5189, 0.9582], ["Nb", 0.6416, 0.997, 0.9381], ["O", 0.6965, 0.621, 0.7518], ["N", 0.4841, 0.3624, 0.9026], ["O", 0.4818, 0.7774, 0.7835], ["O", 0.0841, 0.1806, 0.8024], ["O", 0.4884, 0.5166, 0.6403], ["N", 0.9574, 0.6497, 0.854], ["O", 0.2275, 0.0548, 0.7044], ["O", 0.62, 0.3086, 0.8015], ["Nb", 0.4683, 0.6709, 0.9372], ["O", 0.9796, 0.3153, 0.9115], ["Nb", 0.1722, 0.6487, 0.6655], ["O", 0.0162, 0.0174, 0.9601], ["Hf", 0.9994, 0.1601, 0.9348], ["O", 0.9454, 0.7715, 0.6928], ["N", 0.8114, 0.0459, 0.811], ["Hf", 0.9177, 0.052, 0.7213], ["O", 0.9963, 0.8514, 0.9073], ["O", 0.7672, 0.9004, 0.695], ["N", 0.0752, 0.2048, 0.6977], ["O", 0.3487, 0.2148, 0.6451], ["O", 0.8267, 0.4117, 0.7504], ["Hf", 0.1518, 0.511, 0.9287], ["Hf", 0.8853, 0.7723, 0.7688], ["O", 0.6292, 0.3526, 0.6462], ["Nb", 0.8259, 0.8433, 0.8973], ["N", 0.8198, 0.1526, 0.9585], ["Hf", 0.3012, 0.177, 0.8788], ["O", 0.3276, 0.6753, 0.6454], ["O", 0.697, 0.749, 0.8001], ["O", 0.7072, 0.8491, 0.6441], ["O", 0.6787, 0.154, 0.9091], ["N", 0.6761, 0.3578, 0.9607], ["N", 0.4761, 0.18, 0.8563], ["O", 0.8368, 0.5846, 0.7964], ["Hf", 0.3419, 0.8491, 0.785], ["O", 0.0105, 0.4778, 0.6453], ["Nb", 0.9304, 0.1995, 0.79], ["Nb", 0.1815, 0.1451, 0.6708], ["O", 0.9616, 0.8656, 0.8087], ["O", 0.1367, 0.769, 0.6433], ["O", 0.6585, 0.6704, 0.9056]]}, "definitions": "The barrier for holes is the channel's valence edge less the insulator's, and that for electrons is the insulator's conduction edge less the channel's. By our own rule, the glass's valence edge passes over one filled level for every 20 anions, which in oxides usually puts it 0.2 to 0.7 eV under the highest, and with nitrogen can put it further. Its conduction edge passes over up to as many empty levels that are spread over fewer than ten atoms.", "run_times": ["r²SCAN and HSE06 on the channel's crystal (4 atoms): 11 s on 16 vCPUs (Intel Xeon).", "melt, quench and vibrations of the glass with PET-MAD, 6 runs (100 atoms): 852 to 2,712 s each on 4 vCPUs (AMD EPYC, Intel Xeon).", "r²SCAN relaxation of the glass in the DFT code, 6 runs (100 atoms): 165 to 1,984 s each on 16 vCPUs (AMD EPYC, Intel Xeon).", "levels of the glass in the DFT code, once with HSE06 and twice with dielectric-dependent PBE0, 6 runs (100 atoms): 348 to 822 s each on 16 vCPUs (AMD EPYC, Intel Xeon).", "melt and quench of the insulator on the channel with PET-MAD, 10 runs (283 atoms): 808 to 1,957 s each on 16 vCPUs (AMD EPYC, Intel Xeon).", "r²SCAN relaxation of the stack in the DFT code, 10 runs (373 atoms): 467 to 1,221 s each on 16 vCPUs (Intel Xeon)."]}